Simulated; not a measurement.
{"formula": "Sc2MgPd", "space_group": "P4/mmm", "property": "Bader charges", "method": {"name": "r²SCAN, with Bader's analysis of the density", "program": "our DFT code", "known_error": "In our tests on over 100 crystals, our DFT code's and VASP's mean charges of an element differed by 0.01 e in the median, and by about 0.3 e at most, in perchlorates, where our DFT code's match a calculation with all the electrons."}, "notes": ["A Bader charge is not an oxidation state: in a salt it's usually smaller, and in an alloy it also counts how the atoms share the space.", "Our own script averages the atoms' charges, and gives any maximum of the density on a bond between two like atoms of a non-metal or metalloid to those atoms.", "Electrons between the atoms, as in an electride, count as an atom's unless the density has a maximum there."], "values": {"mean_charges_e": {"Sc": 1.33, "Mg": -0.25, "Pd": -2.4}, "mean_basin_volumes_Å3": {"Sc": 13.9, "Mg": 22.2, "Pd": 31.9}}, "structure": {"cell": {"a": 3.387, "c": 7.139}, "sites": [["Sc", "2g", 0, 0, 0.2818], ["Mg", "1c", 0.5, 0.5, 0], ["Pd", "1d", 0.5, 0.5, 0.5]], "relaxed_in": "r²SCAN", "starting_structure": "a calculated one from the Alexandria database"}, "ground_state": {"method": "r²SCAN", "program": "our DFT code", "energy_above_hull_meV_per_atom": 31, "magnetic_order": "none"}, "run_times": {"this_property": ["Our DFT code, r²SCAN single point with Bader charges (4 atoms, 2,560 k-points): 14 s on 4 vCPUs (AMD EPYC)."]}}